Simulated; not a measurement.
{"formula": "CoZn7", "space_group": "Fm-3m", "property": "orbital make-up of the electronic states", "method": {"name": "r²SCAN, with Löwdin's projections of the states", "program": "our DFT code", "known_error": "In our tests on 61 crystals, our DFT code and VASP agreed within 0.05 eV on a centre and 1 point on a share nine times in ten, but another choice of orbitals often changes a share by 10 to 60% of itself, and typically moves a centre by 0.1 eV, or by 0.3 for an early metal's d and 0.7 for a metal's p."}, "notes": ["Our DFT code projects the states on free atoms' orbitals, made orthogonal by Löwdin's method, and our own script averages over energy, so counts and shares are approximate.", "A shell's centre is the mean energy of the middle 80% of its filled states, over all its element's atoms, and its marks are the means around their 10% and 90% points. Its count includes its share of the bonds, so a formally empty shell has one too.", "In our tests against measurement (in arXiv:1505.05245 and arXiv:2007.11150), r²SCAN put the d states of Zn and Cd 1.6 to 3.2 eV too high.", "Energies are from the Fermi level, and states are counted down to −12 eV, or −17 for Zn 3d. A shell may have gaps between its marks, so its centre is a mean and needn't be a level. Weight in a distant band can pull a mark far out, and the centre too.", "Densities of states are of both spins, and are converged to about 5%, except beside narrow peaks and in dips. Those at the Fermi level are averaged over about 0.1 eV, so beside a steep edge they take in its tail.", "The remaining notes are on the crystal's structure and ground state.", "r²SCAN puts the magnetic metals Cr, Fe and Co too low in energy beside many of their compounds, so one that has been made can seem unstable, most of all where that element is among its competing phases.", "r²SCAN can give a metal moments that are too large, or that the real one lacks, and can choose the wrong order."], "caution": "Some of these results are doubtful; see the notes after them.", "values": {"filled_shells": {"Co 3d": {"electrons_per_atom": 8.1, "centre_eV": -1.84, "lower_mark_eV": -3.2, "upper_mark_eV": -0.7}, "Zn 3d": {"electrons_per_atom": 10.0, "centre_eV": -8.04, "lower_mark_eV": -8.8, "upper_mark_eV": -7.4}}, "states_at_the_fermi_level_per_eV_per_atom": 0.39, "mean_states_per_eV_per_atom_in_ranges_from_the_fermi_level": {"−1.5 to 0 eV": 0.48, "−0.3 to 0 eV": 0.32, "0 to 0.3 eV": 0.42, "0 to 1.5 eV": 0.33}, "shares_at_the_fermi_level_percent": {"Co 3d": 46, "Zn 3d": 2, "the rest": 52}, "states_at_the_fermi_level_per_eV_per_atom_of_its_element": {"Co 3d": 1.43, "Zn 3d": 0.007}}, "structure": {"cell": {"a": 7.517}, "sites": [["Co", "4a", 0, 0, 0], ["Zn", "4b", 0.5, 0.5, 0.5], ["Zn", "24d", 0, 0.25, 0.25]], "relaxed_in": "r²SCAN", "starting_structure": "a calculated one from the Alexandria database"}, "ground_state": {"method": "r²SCAN", "program": "our DFT code", "energy_above_hull_meV_per_atom": 74, "magnetic_order": "ferromagnetic"}, "notes_on_the_results": {"notes": ["Within 1.5 eV of the Fermi level the density of states, per eV and atom and averaged over about 0.1 eV, is highest (0.98) at −1.20 eV. It stays above half of that from −1.78 to −1.02 eV, which reaches beyond those 1.5 eV. Within 1.5 eV of the Fermi level it is lowest (0.26) at −0.45 eV.", "The rest of the states lies in shells that aren't named, such as most elements' outer s, or in no orbital, as between the atoms. At the Fermi level it is so large that the named shells are a poor description. Most metals' empty p shells aren't projected on, so their neighbours' counts and shares take in part of that weight."]}, "run_times": {"this_property": ["Our DFT code, r²SCAN single point with density of states, 2 runs (8 atoms, 15×15×15 k-mesh for the density of states, spin-polarised): 17 s (8×8×8 k-mesh) and 24 s (12×12×12 k-mesh) on 16 vCPUs (AMD EPYC)."]}}